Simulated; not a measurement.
{"material": "I4/mmm XeF₂(101) on Pmc2₁ ScAlN₂(110) [wurtzite (10-10)]", "family": "junctions of semiconductors and insulators", "design": {"substrate": "ScAlN2", "film": "XeF2", "fit": 1}, "method": "One abrupt interface between two stoichiometric slabs in vacuum, at 0 K, with the film strained to the substrate. Indices are on the axes of each space group's standard setting. Each crystal was relaxed beforehand in r²SCAN+rVV10 in VASP. The learned potential PET-MAD ranked its faces and endings, and with D3 chose the arrangement, and but for magnetic metals and some other magnets set the film's thinning and inner displacements and each slab's far face, which DFT holds as they are. r²SCAN+rVV10 in our DFT code (PAW, 480 eV, dipole correction) relaxed up to 6 Å on each side of the interface, and the same atoms of each slab alone, for up to three pairs of endings. The values are those of the pair with the highest work of separation less the cost of its two cuts, which is the potential's less what the bare slabs gain in DFT. Band edges are those of the unstrained bulk crystals in HSE06, plus any spin–orbit shift from r²SCAN in VASP, lined up by the atoms' potentials in each slab's middle, and followed to the interface along any field there.", "check_against_measurements": {"summary": "The valence offsets were compared with published measurements on 103 pairs, whatever face was measured, and the conduction offsets on 40, many of them derived from measured gaps. They were 0.91 and 0.93 eV off (root mean square). Half of the valence offsets were within 0.38 eV, but 19 missed by over 1 eV, and the worst by 3.9 eV. Sorted afterwards, those with a face that is said to be made neutral by a partly filled plane, or with a warning of a field, did no better than predicting no change, and those with a gap of over 6 eV were about 1.2 eV off. The work and the dipole are unchecked. About a fifth of the library was added after this comparison: most of its magnets, ordered alloys and semimetals, every crystal of over 24 atoms, and those with Pr, Nd or a noble gas.", "properties": {"valence offset": {"bar": "missed, with a mean error in a change of 0.92 eV, against a bar of 0.35 and 1.76 for predicting no change", "least_change_taken_as_resolved": "0.95 eV"}, "conduction offset": {"bar": "missed, with a mean error in a change of 0.70 eV, against a bar of 0.35 and 1.42 for predicting no change", "least_change_taken_as_resolved": "0.95 eV"}}}, "known_limit": "Our DFT code often warns that a k-mesh, which is shifted off Γ, lacks the crystal's symmetry. For 107 bulk crystals with that warning, the HSE06 gaps were within 0.1 eV of VASP's. Its effect on the slabs is untested.", "warnings": ["ScAlN₂ is a small ordered cell, which stands for a crystal whose mixed atoms are usually disordered. Its gap and band edges may differ from a random one's by a few tenths of an eV.", "Nothing tests how far the two crystals would react in time, or whether this interface could be grown. Other faces, endings or oxygen contents can give very different values."], "caution": "Some of these results are doubtful; see the notes after them.", "substrate": {"formula": "ScAlN2", "space_group": "Pmc2_1", "lattice_lengths_A": [3.322, 5.916, 4.934], "face": "(110)", "cells_in_the_ending": 1, "outer_planes_before_relaxing": "ScAlN₂, ScAlN₂ at 1.0 Å, ScAlN₂ at 3.0 Å", "on_the_relaxed_bare_face": "each element's outermost atom lies at a depth of 0.0 Å for Sc, 0.1 Å for N and 0.5 Å for Al", "hse06_gap_eV": 4.21, "r2scan_rvv10_gap_without_spin_orbit_coupling_eV": 3.37, "spin_orbit_coupling_included": false, "bare_ionisation_energy_eV": 5.17, "bare_electron_affinity_eV": 0.96}, "film": {"formula": "XeF2", "space_group": "I4/mmm", "lattice_lengths_A": [4.113, 4.113, 7.028], "face": "(101)", "cells_in_the_ending": 1, "outer_planes_before_relaxing": "F, Xe at 1.0 Å, F at 2.0 Å", "on_the_relaxed_bare_face": "each element's outermost atom lies at a depth of 0.0 Å for F and 1.0 Å for Xe", "note": "The lattice lengths are the unstrained crystal's, and the bare levels the strained film's.", "hse06_gap_eV": 3.88, "r2scan_rvv10_gap_without_spin_orbit_coupling_eV": 2.94, "spin_orbit_coupling_included": true, "bare_ionisation_energy_eV": 8.43, "bare_electron_affinity_eV": 4.55}, "fit": "6 cells of XeF₂(101) on 3 of ScAlN₂(110), with [10-1] along [1-11], in 100.4 Å² and 276 atoms; the film is strained by +3.3% and −3.2% in the plane and +0.2% along its normal", "values": {"valence_offset_eV": -0.98, "conduction_offset_eV": -1.31, "work_of_separation_J_per_m2": 2.1, "shortest_distance_across_A": 1.68, "interface_dipole_eV": 2.28, "alignment": "staggered (type II), with the lower conduction edge in XeF₂ and the higher valence edge in ScAlN₂"}, "standard_errors": {}, "definitions": {"valence_offset_eV": "The film's valence edge less the substrate's.", "conduction_offset_eV": "The film's conduction edge less the substrate's.", "work_of_separation_J_per_m2": "The energy to part the interface into two relaxed slabs, with the film still strained.", "shortest_distance_across_A": "The shortest distance between an atom of the substrate and one of the film.", "interface_dipole_eV": "How far joining raises the film's levels against the substrate's, from where a common vacuum level puts them."}, "search": ["the learned potential PET-MAD, with D3's dispersion, relaxed 32 placings, and has a work of separation of 2.06 J/m² for this one", "ScAlN₂ ends, before relaxing and in one cell of its face, in ScAlN₂, ScAlN₂ at 1.0 Å, ScAlN₂ at 3.0 Å", "XeF₂ ends, before relaxing and in one cell of its face, in F, Xe at 1.0 Å, F at 2.0 Å", "ScAlN₂'s indices are on its ordered cell's axes, and its (110) is the (10-10) face of its parent wurtzite"], "other_endings": [], "bonding": "shortest distance across 1.68 Å (F–Al, the film's atom first); contacts within 1.17 times their covalent radii and 0.7 Å of both atoms' shortest: F–Al 3.0 per nm² at 1.68–1.76 Å, F–Sc 2.0 per nm² at 1.86–2.10 Å, Xe–N 2.0 per nm² at 2.19–2.23 Å, Xe–Sc 1.0 per nm² at 3.17 Å", "structure": {"cell_A": [[4.934, 6.784, 0.0], [-9.868, 6.784, 0.0], [0.0, 0.0, 56.0]], "symbols": "N Sc Al N N Al Sc N N Sc Al N N Al Sc N N Sc Al N N Al Sc N N Sc Al N N Al Sc N N Sc Al N N Al Sc N N Sc Al N N Al Sc N N Sc Al N N Al Sc N N Sc Al N N Al Sc N N Sc Al N N Al Sc N N Sc Al N N Al Sc N N Sc Al N N Al Sc N N Sc Al N N Al Sc N N Sc Al N N Al Sc N N Sc Al N N Al Sc N N Sc Al N N Al Sc N N Sc Al N N Al Sc N N Sc Al N N Al Sc N N Sc Al N N Al Sc N N Sc Al N N Al Sc N N Sc Al N N Al Sc N N Sc Al N N Al Sc N F Xe F F Xe F F Xe F F Xe F F Xe F F Xe F F Xe F F Xe F F Xe F F Xe F F Xe F F Xe F F Xe F F Xe F F Xe F F Xe F F Xe F F Xe F F Xe F F Xe F F Xe F F Xe F F Xe F F Xe F F Xe F F Xe F F Xe F F Xe F F Xe F F Xe F F Xe F F Xe F F Xe F F Xe F F Xe F F Xe F", "substrate_atoms": 168, "positions_from_the_learned_potential_A": [[-5.37, 4.73, 7.55], [-2.42, 11.46, 7.39], [-2.27, 8.01, 7.88], [-0.53, 7.91, 7.51], [-7.93, 6.41, 8.33], [-4.9, 13.14, 8.36], [-0.01, 9.66, 8.38], [-2.77, 9.68, 8.49], [-5.26, 6.38, 10.32], [-7.41, 6.29, 10.35], [-2.37, 9.66, 10.41], [-0.5, 9.54, 10.41], [-2.96, 8.08, 11.22], [-4.86, 7.99, 11.29], [-4.94, 4.52, 11.33], [-2.78, 11.26, 11.37], [-0.31, 8.01, 13.19], [-2.47, 7.97, 13.21], [-2.38, 11.28, 13.26], [-5.43, 4.39, 13.32], [-2.96, 9.74, 14.13], [-4.84, 9.63, 14.18], [-4.94, 6.16, 14.23], [-7.71, 6.12, 14.25], [-0.31, 9.64, 16.09], [-2.47, 9.59, 16.11], [-7.31, 6.12, 16.16], [-5.43, 6.02, 16.21], [-2.96, 11.36, 17.02], [-4.84, 11.26, 17.08], [-0.0, 7.78, 17.13], [-2.77, 7.74, 17.15], [-5.24, 4.48, 18.98], [-2.47, 11.22, 19.01], [-2.38, 7.75, 19.05], [-0.5, 7.64, 19.11], [-7.9, 6.2, 19.92], [-4.84, 12.88, 19.98], [-0.0, 9.41, 20.02], [-2.77, 9.37, 20.05], [-5.26, 6.08, 21.85], [-7.42, 6.06, 21.92], [-2.4, 9.36, 21.95], [-0.51, 9.28, 21.98], [-3.02, 7.81, 22.74], [-4.88, 7.73, 22.82], [-4.99, 4.26, 22.96], [-2.78, 10.98, 22.9], [-0.49, 7.63, 24.57], [-2.67, 7.66, 24.79], [-2.43, 11.0, 24.85], [-5.49, 4.07, 24.98], [-3.04, 9.45, 25.63], [-4.86, 9.38, 25.6], [-5.12, 5.94, 25.89], [-7.62, 5.9, 25.61], [-5.37, 11.51, 7.55], [2.52, 4.68, 7.39], [-7.2, 8.01, 7.88], [-5.46, 7.91, 7.51], [1.93, 6.41, 8.33], [0.04, 6.36, 8.36], [-4.94, 9.66, 8.38], [-7.7, 9.68, 8.49], [4.61, 6.38, 10.32], [2.46, 6.29, 10.35], [-7.3, 9.66, 10.41], [-5.43, 9.54, 10.41], [-7.9, 8.08, 11.22], [0.08, 1.21, 11.29], [-4.94, 11.3, 11.33], [2.16, 4.48, 11.37], [-5.24, 8.01, 13.19], [-7.4, 7.97, 13.21], [2.56, 4.5, 13.26], [-5.43, 11.18, 13.32], [1.97, 2.95, 14.13], [0.09, 2.85, 14.18], [-4.94, 12.94, 14.23], [2.16, 6.12, 14.25], [-5.24, 9.64, 16.09], [-7.4, 9.59, 16.11], [2.56, 6.12, 16.16], [-5.43, 12.8, 16.21], [1.97, 4.58, 17.02], [0.09, 4.47, 17.08], [-4.94, 7.78, 17.13], [-7.71, 7.74, 17.15], [-5.24, 11.26, 18.98], [2.46, 4.44, 19.01], [-7.31, 7.75, 19.05], [-5.43, 7.64, 19.11], [1.97, 6.2, 19.92], [0.09, 6.1, 19.98], [-4.94, 9.41, 20.02], [-7.71, 9.37, 20.05], [-5.23, 12.91, 21.86], [2.46, 6.09, 21.93], [-7.31, 9.4, 21.94], [-5.43, 9.32, 21.99], [-7.89, 7.85, 22.77], [0.11, 0.96, 22.86], [-4.96, 11.09, 22.95], [2.19, 4.23, 22.88], [-5.26, 7.74, 24.69], [-7.43, 7.79, 24.8], [2.54, 4.32, 24.86], [-5.43, 11.03, 24.97], [1.94, 2.78, 25.61], [0.14, 2.61, 25.67], [-4.73, 12.75, 25.97], [1.88, 5.93, 25.47], [-0.44, 4.73, 7.55], [-2.42, 4.68, 7.39], [2.67, 8.01, 7.88], [-0.53, 1.12, 7.51], [-3.0, 6.41, 8.33], [-4.9, 6.36, 8.36], [-0.01, 2.88, 8.38], [-2.77, 2.9, 8.49], [-0.33, 6.38, 10.32], [-2.48, 6.29, 10.35], [-2.37, 2.87, 10.41], [-0.5, 2.75, 10.41], [1.97, 8.08, 11.22], [0.08, 7.99, 11.29], [-0.01, 4.52, 11.33], [-2.78, 4.48, 11.37], [-0.31, 1.23, 13.19], [2.46, 7.97, 13.21], [-2.38, 4.5, 13.26], [-0.5, 4.39, 13.32], [-2.96, 2.95, 14.13], [0.09, 9.63, 14.18], [-0.0, 6.16, 14.23], [-2.77, 6.12, 14.25], [-0.31, 2.85, 16.09], [-2.47, 2.81, 16.11], [-2.38, 6.12, 16.16], [-0.5, 6.02, 16.21], [-2.96, 4.58, 17.02], [-4.84, 4.47, 17.08], [-0.0, 1.0, 17.13], [2.16, 7.74, 17.15], [-0.31, 4.48, 18.98], [-2.47, 4.44, 19.01], [2.56, 7.75, 19.05], [-0.5, 0.86, 19.11], [-2.96, 6.2, 19.92], [-4.84, 6.1, 19.98], [-0.0, 2.63, 20.02], [-2.77, 2.59, 20.05], [-0.3, 6.07, 21.85], [-2.49, 6.04, 21.93], [-2.38, 2.6, 21.96], [-0.49, 2.54, 22.02], [1.97, 7.86, 22.85], [0.08, 7.7, 22.82], [0.02, 4.3, 23.01], [-2.84, 4.17, 22.92], [-0.25, 0.93, 24.73], [2.55, 7.71, 24.88], [-2.51, 4.26, 24.84], [-0.64, 4.19, 25.0], [-3.19, 2.69, 25.8], [-0.15, 9.15, 25.6], [-0.06, 6.05, 25.89], [-3.09, 5.83, 25.56], [-0.99, 4.35, 48.61], [-2.01, 2.97, 47.54], [1.88, 8.36, 46.49], [-3.73, 4.03, 44.94], [-0.65, 4.91, 43.87], [-1.68, 3.52, 42.82], [-2.41, 5.8, 41.26], [-3.47, 4.39, 40.26], [0.4, 9.77, 39.26], [-1.98, 3.01, 37.7], [-2.21, 6.13, 36.7], [-3.27, 4.72, 35.7], [-0.72, 4.74, 34.14], [-1.81, 3.36, 33.14], [2.04, 8.75, 32.14], [-3.18, 4.29, 29.84], [-0.84, 1.15, 29.98], [-0.48, 2.2, 27.2], [-0.17, 8.87, 48.61], [-1.19, 7.5, 47.54], [-2.23, 6.1, 46.49], [-2.91, 8.55, 44.94], [0.17, 9.43, 43.87], [-0.86, 8.04, 42.82], [-1.59, 10.33, 41.26], [-2.65, 8.92, 40.26], [-3.71, 7.51, 39.26], [-1.15, 7.53, 37.7], [-1.39, 10.65, 36.7], [-2.45, 9.24, 35.7], [0.1, 9.26, 34.14], [-0.93, 7.87, 33.09], [-1.95, 6.48, 32.01], [-2.19, 8.55, 30.16], [-0.02, 5.25, 29.05], [-0.45, 8.19, 27.07], [-4.28, 6.61, 48.61], [-5.3, 5.23, 47.54], [-1.41, 10.62, 46.49], [-7.02, 6.29, 44.94], [-3.94, 7.17, 43.87], [-4.97, 5.78, 42.82], [-5.7, 8.06, 41.26], [-6.76, 6.66, 40.26], [-2.89, 12.03, 39.26], [-5.27, 5.27, 37.7], [-5.5, 8.39, 36.7], [-6.56, 6.98, 35.7], [-4.01, 7.0, 34.14], [-5.01, 5.6, 33.08], [-6.03, 4.2, 32.02], [-6.42, 6.75, 30.36], [-3.14, 3.36, 27.87], [-4.85, 6.26, 27.97], [-3.46, 11.13, 48.61], [-4.48, 9.76, 47.54], [-5.52, 8.36, 46.49], [-6.2, 10.82, 44.94], [-3.12, 11.69, 43.87], [-4.15, 10.3, 42.82], [-4.88, 12.59, 41.26], [-5.94, 11.18, 40.26], [-7.0, 9.77, 39.26], [-4.44, 9.8, 37.7], [-4.68, 12.91, 36.7], [-5.74, 11.5, 35.7], [-3.18, 11.53, 34.14], [-4.15, 10.17, 33.01], [-5.08, 8.82, 31.78], [3.21, 4.49, 30.49], [-3.45, 7.42, 29.16], [-3.3, 10.49, 28.37], [-7.57, 8.87, 48.61], [-8.59, 7.5, 47.54], [-4.7, 12.88, 46.49], [-0.44, 1.77, 44.94], [-7.23, 9.43, 43.87], [-8.26, 8.04, 42.82], [0.88, 3.54, 41.26], [-0.18, 2.13, 40.26], [3.69, 7.51, 39.26], [-8.55, 7.53, 37.7], [1.08, 3.86, 36.7], [0.02, 2.46, 35.7], [-7.3, 9.26, 34.14], [-8.24, 7.8, 33.12], [-9.13, 6.32, 32.04], [1.09, 1.79, 30.08], [-7.37, 5.24, 29.4], [-5.54, 8.9, 27.2], [3.12, 6.61, 48.61], [2.1, 5.23, 47.54], [1.06, 3.84, 46.49], [0.38, 6.29, 44.94], [3.46, 7.17, 43.87], [2.43, 5.78, 42.82], [1.7, 8.06, 41.26], [0.64, 6.66, 40.26], [-0.42, 5.25, 39.26], [2.14, 5.27, 37.7], [1.9, 8.39, 36.7], [0.84, 6.98, 35.7], [3.39, 7.0, 34.14], [2.29, 5.6, 33.17], [1.18, 4.22, 32.17], [2.19, 7.29, 29.78], [-6.29, 10.11, 28.95], [-5.2, 12.68, 27.81]], "relaxed_positions_A": [[-5.37, 4.73, 7.55], [-2.42, 11.46, 7.39], [-2.27, 8.01, 7.88], [-0.53, 7.91, 7.51], [-7.93, 6.41, 8.33], [-4.9, 13.14, 8.36], [-0.01, 9.66, 8.38], [-2.77, 9.68, 8.49], [-5.26, 6.38, 10.32], [-7.41, 6.29, 10.35], [-2.37, 9.66, 10.41], [-0.5, 9.54, 10.41], [-2.96, 8.08, 11.22], [-4.86, 7.99, 11.29], [-4.94, 4.52, 11.33], [-2.78, 11.26, 11.37], [-0.31, 8.01, 13.19], [-2.47, 7.97, 13.21], [-2.38, 11.28, 13.26], [-5.43, 4.39, 13.32], [-2.96, 9.74, 14.13], [-4.84, 9.63, 14.18], [-4.94, 6.16, 14.23], [-7.71, 6.12, 14.25], [-0.31, 9.64, 16.09], [-2.47, 9.59, 16.11], [-7.31, 6.12, 16.16], [-5.43, 6.02, 16.21], [-2.96, 11.36, 17.02], [-4.84, 11.26, 17.08], [-0.0, 7.78, 17.13], [-2.77, 7.74, 17.15], [-5.24, 4.48, 18.98], [-2.47, 11.22, 19.01], [-2.38, 7.75, 19.05], [-0.5, 7.64, 19.11], [-7.9, 6.2, 19.92], [-4.84, 12.88, 19.98], [-0.0, 9.41, 20.02], [-2.77, 9.37, 20.05], [-5.27, 6.08, 21.85], [-7.43, 6.08, 21.92], [-2.36, 9.37, 21.92], [-0.47, 9.3, 22.01], [-2.98, 7.82, 22.71], [-4.85, 7.72, 22.76], [-4.96, 4.28, 22.96], [-2.77, 10.99, 22.89], [-0.42, 7.66, 24.6], [-2.62, 7.68, 24.74], [-2.37, 11.08, 24.79], [-5.44, 4.16, 25.02], [-2.98, 9.52, 25.52], [-4.81, 9.34, 25.65], [-5.12, 6.04, 25.97], [-7.58, 5.97, 25.56], [-5.37, 11.51, 7.55], [2.52, 4.68, 7.39], [-7.2, 8.01, 7.88], [-5.46, 7.91, 7.51], [1.93, 6.41, 8.33], [0.04, 6.36, 8.36], [-4.94, 9.66, 8.38], [-7.7, 9.68, 8.49], [4.61, 6.38, 10.32], [2.46, 6.29, 10.35], [-7.3, 9.66, 10.41], [-5.43, 9.54, 10.41], [-7.9, 8.08, 11.22], [0.08, 1.21, 11.29], [-4.94, 11.3, 11.33], [2.16, 4.48, 11.37], [-5.24, 8.01, 13.19], [-7.4, 7.97, 13.21], [2.56, 4.5, 13.26], [-5.43, 11.18, 13.32], [1.97, 2.95, 14.13], [0.09, 2.85, 14.18], [-4.94, 12.94, 14.23], [2.16, 6.12, 14.25], [-5.24, 9.64, 16.09], [-7.4, 9.59, 16.11], [2.56, 6.12, 16.16], [-5.43, 12.8, 16.21], [1.97, 4.58, 17.02], [0.09, 4.47, 17.08], [-4.94, 7.78, 17.13], [-7.71, 7.74, 17.15], [-5.24, 11.26, 18.98], [2.46, 4.44, 19.01], [-7.31, 7.75, 19.05], [-5.43, 7.64, 19.11], [1.97, 6.2, 19.92], [0.09, 6.1, 19.98], [-4.94, 9.41, 20.02], [-7.71, 9.37, 20.05], [-5.24, 12.89, 21.9], [2.46, 6.07, 21.93], [-7.31, 9.4, 21.94], [-5.43, 9.33, 21.99], [-7.89, 7.87, 22.81], [0.1, 0.97, 22.87], [-4.93, 11.06, 22.97], [2.15, 4.2, 22.96], [-5.2, 7.74, 24.61], [-7.38, 7.84, 24.8], [2.55, 4.35, 24.85], [-5.44, 10.99, 25.01], [1.94, 2.85, 25.85], [0.08, 2.63, 25.73], [-4.72, 12.76, 25.95], [1.91, 5.95, 25.54], [-0.44, 4.73, 7.55], [-2.42, 4.68, 7.39], [2.67, 8.01, 7.88], [-0.53, 1.12, 7.51], [-3.0, 6.41, 8.33], [-4.9, 6.36, 8.36], [-0.01, 2.88, 8.38], [-2.77, 2.9, 8.49], [-0.33, 6.38, 10.32], [-2.48, 6.29, 10.35], [-2.37, 2.87, 10.41], [-0.5, 2.75, 10.41], [1.97, 8.08, 11.22], [0.08, 7.99, 11.29], [-0.01, 4.52, 11.33], [-2.78, 4.48, 11.37], [-0.31, 1.23, 13.19], [2.46, 7.97, 13.21], [-2.38, 4.5, 13.26], [-0.5, 4.39, 13.32], [-2.96, 2.95, 14.13], [0.09, 9.63, 14.18], [-0.0, 6.16, 14.23], [-2.77, 6.12, 14.25], [-0.31, 2.85, 16.09], [-2.47, 2.81, 16.11], [-2.38, 6.12, 16.16], [-0.5, 6.02, 16.21], [-2.96, 4.58, 17.02], [-4.84, 4.47, 17.08], [-0.0, 1.0, 17.13], [2.16, 7.74, 17.15], [-0.31, 4.48, 18.98], [-2.47, 4.44, 19.01], [2.56, 7.75, 19.05], [-0.5, 0.86, 19.11], [-2.96, 6.2, 19.92], [-4.84, 6.1, 19.98], [-0.0, 2.63, 20.02], [-2.77, 2.59, 20.05], [-0.3, 6.07, 21.86], [-2.47, 6.04, 21.9], [-2.37, 2.59, 21.95], [-0.48, 2.54, 22.03], [1.99, 7.85, 22.85], [0.1, 7.71, 22.81], [-0.02, 4.3, 23.01], [-2.81, 4.18, 22.95], [-0.24, 0.99, 24.77], [2.51, 7.75, 24.86], [-2.49, 4.27, 24.86], [-0.61, 4.24, 25.04], [-3.15, 2.72, 25.82], [-0.11, 9.22, 25.62], [-0.07, 6.08, 25.95], [-3.04, 5.88, 25.59], [-0.98, 4.26, 48.51], [-2.0, 2.89, 47.44], [1.9, 8.27, 46.4], [-3.72, 3.95, 44.84], [-0.64, 4.82, 43.78], [-1.67, 3.43, 42.72], [-2.4, 5.72, 41.16], [-3.46, 4.31, 40.16], [0.42, 9.69, 39.17], [-1.96, 2.93, 37.6], [-2.2, 6.04, 36.61], [-3.26, 4.63, 35.61], [-0.7, 4.66, 34.05], [-1.8, 3.27, 33.1], [2.02, 8.67, 32.19], [-3.19, 4.04, 29.92], [-1.05, 0.97, 29.98], [-0.45, 2.3, 27.29], [-0.15, 8.79, 48.51], [-1.18, 7.41, 47.44], [-2.22, 6.01, 46.4], [-2.9, 8.47, 44.84], [0.19, 9.34, 43.78], [-0.84, 7.96, 42.72], [-1.58, 10.24, 41.16], [-2.63, 8.83, 40.16], [-3.7, 7.43, 39.17], [-1.14, 7.45, 37.6], [-1.37, 10.56, 36.61], [-2.44, 9.16, 35.61], [0.12, 9.18, 34.05], [-0.9, 7.8, 33.0], [-1.93, 6.4, 31.97], [-2.72, 8.59, 30.38], [-0.37, 5.62, 29.07], [-0.52, 8.31, 27.07], [-4.26, 6.53, 48.51], [-5.29, 5.15, 47.44], [-1.39, 10.54, 46.4], [-7.01, 6.21, 44.84], [-3.93, 7.08, 43.78], [-4.95, 5.7, 42.72], [-5.69, 7.98, 41.16], [-6.74, 6.57, 40.16], [-2.87, 11.95, 39.17], [-5.25, 5.19, 37.6], [-5.49, 8.3, 36.61], [-6.55, 6.9, 35.61], [-3.99, 6.92, 34.05], [-5.0, 5.5, 33.02], [-6.03, 4.1, 32.02], [-6.61, 6.36, 30.4], [-3.15, 3.32, 27.93], [-4.94, 6.02, 28.07], [-3.44, 11.05, 48.51], [-4.47, 9.67, 47.44], [-5.51, 8.27, 46.4], [-6.19, 10.73, 44.84], [-3.1, 11.61, 43.78], [-4.13, 10.22, 42.72], [-4.87, 12.5, 41.16], [-5.92, 11.09, 40.16], [-6.98, 9.69, 39.17], [-4.43, 9.71, 37.6], [-4.66, 12.82, 36.61], [-5.73, 11.42, 35.61], [-3.17, 11.44, 34.05], [-4.18, 10.04, 33.01], [-5.15, 8.62, 31.96], [2.99, 4.12, 29.83], [-3.82, 7.36, 29.34], [-3.8, 10.42, 28.32], [-7.55, 8.79, 48.51], [-8.58, 7.41, 47.44], [-4.68, 12.8, 46.4], [-0.43, 1.68, 44.84], [-7.22, 9.34, 43.78], [-8.24, 7.96, 42.72], [0.89, 3.46, 41.16], [-0.17, 2.05, 40.16], [3.71, 7.43, 39.17], [-8.54, 7.45, 37.6], [1.09, 3.78, 36.61], [0.03, 2.37, 35.61], [-7.28, 9.18, 34.05], [-8.23, 7.74, 33.03], [-9.18, 6.26, 32.04], [0.93, 1.36, 29.96], [-7.7, 5.01, 29.39], [-5.3, 8.45, 27.04], [3.14, 6.53, 48.51], [2.11, 5.15, 47.44], [1.07, 3.75, 46.4], [0.39, 6.21, 44.84], [3.47, 7.08, 43.78], [2.45, 5.7, 42.72], [1.71, 7.98, 41.16], [0.66, 6.57, 40.16], [-0.41, 5.16, 39.17], [2.15, 5.19, 37.6], [1.91, 8.3, 36.61], [0.85, 6.9, 35.61], [3.41, 6.92, 34.05], [2.33, 5.52, 33.04], [1.22, 4.17, 32.07], [1.92, 7.38, 29.89], [-7.42, 10.22, 27.94], [-5.18, 12.81, 27.76]], "largest_force_eV_per_A": 0.064}, "notes_on_the_results": {"warnings": ["The slab of ScAlN₂ carries a field, by which its levels are put 0.17 eV higher at the interface than in its middle. The values are less sure for that.", "The joined cell has next to no gap in r²SCAN, so the offsets depend on how the states there are filled.", "The joined cell has rearranged, moving an atom of F in XeF₂ by 3.2 Å, and another search could end elsewhere.", "The crystals have begun to react or mix, and the values include that. These atoms have lost at least half of their shortest bonds to their own crystal, and are bonded to the other: 3 F of XeF₂ (from Xe to Al), 1 Xe of XeF₂ (from F to Sc), 2 Xe of XeF₂ (from F to N) and 1 F of XeF₂ (from Xe to Sc).", "XeF₂ relaxed to a volume 9% under that of the measured structure from which it started."]}, "run_times": ["structure search with the learned potential PET-MAD and D3 (276 atoms): 1,085 s on 16 vCPUs (AMD EPYC).", "r²SCAN+rVV10 potentials and edges of a bulk crystal in our DFT code, 2 runs (3 to 8 atoms): 4 to 5 s each on 16 vCPUs (AMD EPYC).", "HSE06 band edges of a bulk crystal in our DFT code, 2 runs (3 to 8 atoms): 5 to 7 s each on 16 vCPUs (AMD EPYC).", "r²SCAN+rVV10 relaxation of a slab in our DFT code, 3 runs (108 to 276 atoms): 106 to 1,439 s each on 16 vCPUs (AMD EPYC).", "r²SCAN+rVV10 single point of a slab in our DFT code, 3 runs (108 to 276 atoms): 82 to 636 s each on 16 vCPUs (AMD EPYC)."]}